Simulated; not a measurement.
{"formula": "FeSO3", "space_group": "Pnma", "property": "infrared spectrum", "method": {"name": "r²SCAN+U (U = 2.5 eV on Fe), from the harmonic vibrations at Γ and the Born charges, with those charges from Berry phases, and with the electronic permittivity in HSE06", "program": "dft", "known_error": "In our tests of r²SCAN on 200 measured infrared and Raman lines of 41 crystals, half of the frequencies were within 1.6% and nine in ten within 7%, soft ones worst, but no intensity was compared with a measurement; none of those tests was on a magnet."}, "notes": ["In our tests HSE06's electronic permittivity was 5% below the measured one in MnO, and 7 to 25% below PBEsol+U's in four oxides.", "By symmetry, the optical modes are 7Ag + 5B1g + 7B2g + 5B3g, seen in Raman spectra alone; 9B1u + 7B2u + 9B3u, seen in infrared spectra alone; and 8Au, seen in neither.", "Only a few kinds of bond are examined in naming a mode's motion, so it may also stretch others.", "The lines are at their harmonic, transverse frequencies. Stability away from Γ wasn't calculated. Intensities are areas, averaged over directions and for a mole of the formula as it's written. A relative one has the largest as 100, and is null where symmetry forbids the line. Brackets give the direction of the field that is absorbed. Only the main shares of the kinetic energy are given.", "The remaining notes are on the crystal's structure and ground state.", "In our tests on oxides, the gap in r²SCAN with a U missed measured ones by 0.5 eV on average, and was about as often too wide as too narrow.", "r²SCAN+U can choose the wrong magnetic order, or give one to a crystal that really has none."], "caution": "The crystal's structure or ground state is in some doubt; see the notes after the results.", "structure": {"cell": {"a": 6.104, "b": 7.612, "c": 4.868}, "sites": [["Fe", "4a", 0, 0, 0], ["S", "4c", 0.0568, 0.25, 0.4815], ["O", "4c", 0.0813, 0.25, 0.7983], ["O", "8d", 0.1897, 0.0883, 0.3837]], "relaxed_in": "r²SCAN+U (U = 2.5 eV on Fe)", "starting_structure": "a calculated one from the Open Quantum Materials Database"}, "values": {"infrared_active_lines": 25, "strongest_line_cm-1": 842, "its_intensity_km_per_mol": 1015, "total_intensity_km_per_mol": 3098, "highest_polar_longitudinal_frequency_cm-1": 989, "lines": [{"frequency_cm-1": 110, "symmetry": "B2u (∥ b)", "relative_intensity": 0, "raman_active": false, "kinetic_energy": "Fe 79%, O 17%"}, {"frequency_cm-1": 118, "symmetry": "Au", "relative_intensity": null, "raman_active": false, "kinetic_energy": "Fe 74%"}, {"frequency_cm-1": 125, "symmetry": "B3u (∥ a)", "relative_intensity": 0, "raman_active": false, "kinetic_energy": "Fe 74%, S 16%"}, {"frequency_cm-1": 126, "symmetry": "Au", "relative_intensity": null, "raman_active": false, "kinetic_energy": "Fe 79%, O 15%"}, {"frequency_cm-1": 134, "symmetry": "B1u (∥ c)", "relative_intensity": 0, "raman_active": false, "kinetic_energy": "Fe 55%, O 23%, S 22%"}, {"frequency_cm-1": 156, "symmetry": "Au", "relative_intensity": null, "raman_active": false, "kinetic_energy": "Fe 89%"}, {"frequency_cm-1": 158, "symmetry": "B2u (∥ b)", "relative_intensity": 2, "raman_active": false, "kinetic_energy": "Fe 94%"}, {"frequency_cm-1": 171, "symmetry": "Ag", "relative_intensity": null, "raman_active": true, "kinetic_energy": "O 60%, S 40%", "motion": "shifts SO₃ groups"}, {"frequency_cm-1": 174, "symmetry": "B2g", "relative_intensity": null, "raman_active": true, "kinetic_energy": "O 54%, S 46%", "motion": "shifts SO₃ groups"}, {"frequency_cm-1": 176, "symmetry": "B3g", "relative_intensity": null, "raman_active": true, "kinetic_energy": "O 56%, S 44%", "motion": "shifts SO₃ groups"}, {"frequency_cm-1": 176, "symmetry": "B1u (∥ c)", "relative_intensity": 9, "raman_active": false, "kinetic_energy": "Fe 77%, O 20%", "motion": "stretches Fe–O"}, {"frequency_cm-1": 178, "symmetry": "Ag", "relative_intensity": null, "raman_active": true, "kinetic_energy": "O 75%, S 25%", "motion": "shifts SO₃ groups"}, {"frequency_cm-1": 200, "symmetry": "B1u (∥ c)", "relative_intensity": 13, "raman_active": false, "kinetic_energy": "Fe 71%, O 21%"}, {"frequency_cm-1": 201, "symmetry": "Au", "relative_intensity": null, "raman_active": false, "kinetic_energy": "O 87%", "motion": "turns SO₃ groups"}, {"frequency_cm-1": 203, "symmetry": "B3u (∥ a)", "relative_intensity": 11, "raman_active": false, "kinetic_energy": "Fe 50%, O 36%"}, {"frequency_cm-1": 204, "symmetry": "B2u (∥ b)", "relative_intensity": 16, "raman_active": false, "kinetic_energy": "Fe 47%, O 46%"}, {"frequency_cm-1": 206, "symmetry": "B1g", "relative_intensity": null, "raman_active": true, "kinetic_energy": "O 70%, S 30%", "motion": "shifts SO₃ groups"}, {"frequency_cm-1": 221, "symmetry": "B3u (∥ a)", "relative_intensity": 0, "raman_active": false, "kinetic_energy": "Fe 74%, O 24%"}, {"frequency_cm-1": 236, "symmetry": "B2g", "relative_intensity": null, "raman_active": true, "kinetic_energy": "O 84%, S 16%"}, {"frequency_cm-1": 237, "symmetry": "B1u (∥ c)", "relative_intensity": 1, "raman_active": false, "kinetic_energy": "O 73%, S 20%"}, {"frequency_cm-1": 242, "symmetry": "B3u (∥ a)", "relative_intensity": 0, "raman_active": false, "kinetic_energy": "O 48%, Fe 27%, S 25%", "motion": "shifts SO₃ groups"}, {"frequency_cm-1": 243, "symmetry": "B1g", "relative_intensity": null, "raman_active": true, "kinetic_energy": "O 95%", "motion": "turns SO₃ groups"}, {"frequency_cm-1": 251, "symmetry": "Au", "relative_intensity": null, "raman_active": false, "kinetic_energy": "O 60%, Fe 22%, S 18%", "motion": "stretches Fe–O"}, {"frequency_cm-1": 251, "symmetry": "Ag", "relative_intensity": null, "raman_active": true, "kinetic_energy": "O 74%, S 26%", "motion": "turns SO₃ groups"}, {"frequency_cm-1": 265, "symmetry": "B3g", "relative_intensity": null, "raman_active": true, "kinetic_energy": "O 100%", "motion": "turns SO₃ groups"}, {"frequency_cm-1": 272, "symmetry": "B2u (∥ b)", "relative_intensity": 5, "raman_active": false, "kinetic_energy": "O 82%", "motion": "turns SO₃ groups"}, {"frequency_cm-1": 298, "symmetry": "B1g", "relative_intensity": null, "raman_active": true, "kinetic_energy": "O 79%, S 21%", "motion": "turns SO₃ groups"}, {"frequency_cm-1": 304, "symmetry": "B2g", "relative_intensity": null, "raman_active": true, "kinetic_energy": "O 60%, S 40%", "motion": "shifts SO₃ groups"}, {"frequency_cm-1": 316, "symmetry": "B3u (∥ a)", "relative_intensity": 6, "raman_active": false, "kinetic_energy": "O 57%, Fe 30%", "motion": "stretches Fe–O"}, {"frequency_cm-1": 317, "symmetry": "B1u (∥ c)", "relative_intensity": 2, "raman_active": false, "kinetic_energy": "Fe 48%, O 39%", "motion": "stretches Fe–O"}, {"frequency_cm-1": 319, "symmetry": "Au", "relative_intensity": null, "raman_active": false, "kinetic_energy": "O 61%, Fe 32%", "motion": "turns SO₃ groups"}, {"frequency_cm-1": 330, "symmetry": "B2u (∥ b)", "relative_intensity": 0, "raman_active": false, "kinetic_energy": "O 65%, Fe 26%", "motion": "turns SO₃ groups"}, {"frequency_cm-1": 389, "symmetry": "B3g", "relative_intensity": null, "raman_active": true, "kinetic_energy": "O 98%", "motion": "turns SO₃ groups"}, {"frequency_cm-1": 453, "symmetry": "Ag", "relative_intensity": null, "raman_active": true, "kinetic_energy": "O 87%", "motion": "bends SO₃ groups"}, {"frequency_cm-1": 457, "symmetry": "B3u (∥ a)", "relative_intensity": 0, "raman_active": false, "kinetic_energy": "O 83%", "motion": "bends SO₃ groups"}, {"frequency_cm-1": 458, "symmetry": "B1u (∥ c)", "relative_intensity": 2, "raman_active": false, "kinetic_energy": "O 84%, S 15%", "motion": "bends SO₃ groups"}, {"frequency_cm-1": 466, "symmetry": "B2g", "relative_intensity": null, "raman_active": true, "kinetic_energy": "O 90%", "motion": "bends SO₃ groups"}, {"frequency_cm-1": 499, "symmetry": "Au", "relative_intensity": null, "raman_active": false, "kinetic_energy": "O 94%", "motion": "bends SO₃ groups"}, {"frequency_cm-1": 501, "symmetry": "B1g", "relative_intensity": null, "raman_active": true, "kinetic_energy": "O 97%", "motion": "bends SO₃ groups"}, {"frequency_cm-1": 503, "symmetry": "B3g", "relative_intensity": null, "raman_active": true, "kinetic_energy": "O 90%", "motion": "bends SO₃ groups"}, {"frequency_cm-1": 530, "symmetry": "B2u (∥ b)", "relative_intensity": 9, "raman_active": false, "kinetic_energy": "O 90%", "motion": "bends SO₃ groups"}, {"frequency_cm-1": 589, "symmetry": "Ag", "relative_intensity": null, "raman_active": true, "kinetic_energy": "O 71%, S 29%", "motion": "bends SO₃ groups"}, {"frequency_cm-1": 601, "symmetry": "B3u (∥ a)", "relative_intensity": 13, "raman_active": false, "kinetic_energy": "O 73%, S 26%", "motion": "bends SO₃ groups"}, {"frequency_cm-1": 611, "symmetry": "B1u (∥ c)", "relative_intensity": 5, "raman_active": false, "kinetic_energy": "O 74%, S 26%", "motion": "bends SO₃ groups"}, {"frequency_cm-1": 612, "symmetry": "B2g", "relative_intensity": null, "raman_active": true, "kinetic_energy": "O 77%, S 23%", "motion": "bends SO₃ groups"}, {"frequency_cm-1": 842, "symmetry": "B2u (∥ b)", "relative_intensity": 100, "raman_active": false, "kinetic_energy": "O 60%, S 39%", "motion": "stretches S–O antisymmetrically"}, {"frequency_cm-1": 842, "symmetry": "B3g", "relative_intensity": null, "raman_active": true, "kinetic_energy": "O 56%, S 44%", "motion": "stretches S–O antisymmetrically"}, {"frequency_cm-1": 848, "symmetry": "Ag", "relative_intensity": null, "raman_active": true, "kinetic_energy": "O 60%, S 40%", "motion": "stretches S–O antisymmetrically"}, {"frequency_cm-1": 860, "symmetry": "B1u (∥ c)", "relative_intensity": 78, "raman_active": false, "kinetic_energy": "O 61%, S 39%", "motion": "stretches S–O antisymmetrically"}, {"frequency_cm-1": 868, "symmetry": "B2g", "relative_intensity": null, "raman_active": true, "kinetic_energy": "O 61%, S 39%", "motion": "stretches S–O antisymmetrically"}, {"frequency_cm-1": 875, "symmetry": "B3u (∥ a)", "relative_intensity": 6, "raman_active": false, "kinetic_energy": "O 59%, S 40%", "motion": "stretches S–O antisymmetrically"}, {"frequency_cm-1": 877, "symmetry": "Au", "relative_intensity": null, "raman_active": false, "kinetic_energy": "O 59%, S 40%", "motion": "stretches S–O antisymmetrically"}, {"frequency_cm-1": 920, "symmetry": "B2g", "relative_intensity": null, "raman_active": true, "kinetic_energy": "O 73%, S 27%", "motion": "stretches S–O symmetrically"}, {"frequency_cm-1": 921, "symmetry": "Ag", "relative_intensity": null, "raman_active": true, "kinetic_energy": "O 74%, S 26%", "motion": "stretches S–O symmetrically"}, {"frequency_cm-1": 925, "symmetry": "B3u (∥ a)", "relative_intensity": 26, "raman_active": false, "kinetic_energy": "O 73%, S 27%", "motion": "stretches S–O symmetrically"}, {"frequency_cm-1": 952, "symmetry": "B1u (∥ c)", "relative_intensity": 0, "raman_active": false, "kinetic_energy": "O 71%, S 29%", "motion": "stretches S–O symmetrically"}, {"frequency_cm-1": 968, "symmetry": "B1g", "relative_intensity": null, "raman_active": true, "kinetic_energy": "O 60%, S 40%", "motion": "stretches S–O antisymmetrically"}]}, "ground_state": {"method": "r²SCAN+U", "program": "dft", "energy_above_hull_meV_per_atom": 105, "magnetic_order": "antiferromagnetic"}, "notes_on_the_results": {"notes": ["The Born charges, as means over directions and each element's atoms, are 2.50 for Fe, 2.69 for S and −1.73 for O. A line's dipole needn't follow from the mean Born charges, since their principal values run from 1.41 to 3.39 for S and from −2.87 to −0.87 for O.", "The remaining notes are on the crystal's structure and ground state.", "Another structure of this formula, a measured one (COD 2106264) in space group R-3, lies 20 meV per atom below the crystal."]}, "run_times": {"this_property": ["r²SCAN+U finite-difference Γ-point phonons with their ground state (20 atoms, 54 k-points, spin-polarised): 4.5 min on 16 vCPUs (AMD EPYC).", "r²SCAN+U single point with Berry-phase polarisation, 18 runs (20 atoms, 60 k-points, spin-polarised): 7 to 42 s each on 16 vCPUs, summing to 5.3 min.", "HSE06 single point (20 atoms, 12 k-points, spin-polarised): 82 s on 16 vCPUs (AMD EPYC).", "HSE06 DFPT permittivity and Born charges with their ground state (20 atoms, 12 k-points, further k-points of its own for the field's response, spin-polarised): 2.4 min on 16 vCPUs (AMD EPYC).", "Together these used 3.6 vCPU-hours."]}}